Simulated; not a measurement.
{"subject": "A step of wet etching: the Si–N bond of Si(OSiH₃)(NH₂)₂–NHSiH₃, attacked in water by OH⁻ with N(CH₃)₄⁺, with 3 further water molecules", "context": "The cluster is a free molecule that stands for one site of silicon oxynitride, with no lattice to hold it. The etchant is met in concentrated TMAH. Clusters and etchants are crossed systematically, so this needn't be a workable etch, and one step's rate isn't a film's etch rate.", "cluster_smiles": "N[Si:1](N)(O[SiH3])[NH:2][SiH3]", "etchant_smiles": "[OH-:3].C[N+](C)(C)C", "numbered_atoms": "1 is the centre, 2 leaves it, and 3 or an atom like it attacks. Protons on N, O, S and halogens are free to move, so the names are of the starting forms.", "total_charge": 0, "method": {"search": "A learned potential (OrbMol-v2), with a correction for the solvent that we fitted to DFT, searched at random for the complexes, intermediates and saddles, with protons passing directly or by way of the other molecules. It kept only paths on which the named etchant breaks the named bond, though a water may bind the centre too, and which leave the cluster's other bonds whole. So an attack by another of the molecules, on another bond or on a capping group may be faster. Most of that search ran on a quicker network that we taught to copy the potential, which then refined the lowest. All structures are closed shells, so no path by way of radicals, or of the solid's own electrons and holes, was searched.", "structures_and_vibrations": "B3LYP-D4 in PySCF, in a C-PCM continuum of water with SMD's radii (but at least 2 Å for metals), then converged the lowest candidates, followed each saddle downhill to both its ends by relaxations in short steps, and gave the vibrations, by differences of its forces. Its basis is def2-SVP on H to F, and def2-TZVP on heavier atoms without the main groups' f functions, with diffuse functions on N, chalcogens and halogens. Every structure, vibration and energy here is from DFT or beyond. ", "energies": "Final energies are single points by PySCF, in the def2-TZVPD basis with density fitting, in SMD's continuum of water at 25 °C, with SMD18's radii for Br and I and at least 2 Å for each metal. Elements past Kr have def2's scalar-relativistic core potentials, and there is no other relativity, no spin–orbit coupling and no counterpoise correction. The second continuum is C-PCM, with 1.2 times the van der Waals radii (1.32 Å for H, and at least 2.4 Å for metals) and no surface tensions. The values in a vacuum are on the same structures. There most ions with two or more negative charges don't bind their last electrons, which only the basis holds in. CCSD(T) is a composite estimate of its basis limit in a vacuum, with ωB97M-V's solvation energy added: Hartree–Fock in quadruple zeta, MP2's correlation extrapolated from triple and quadruple zeta (both by PySCF), and Psi4's DLPNO-CCSD(T) less its local MP2 in triple zeta, with its normal cut-offs, but for a tight one on pairs and looser ones on triples. The bases are jun-cc-pV(n+d)Z for H, B to F and Al to Cl, cc-pwCVnZ for the d block, and aug-cc-pwCVnZ less its highest diffuse shell for the heavier p block, with core potentials from Cu on. The d block's outer cores and the heavier p block's d shells are correlated, and other cores are frozen. On 14 small reactions of ours, the local approximation was 0.014 eV (0.6% of their mean size) from canonical CCSD(T) on average, and at most 0.04 eV (3%), and bound every complex a little too weakly.", "charges_and_bond_orders": "Charges, Wiberg's bond orders (both in intrinsic atomic orbitals) and frontier levels are ωB97M-V's in SMD. Atoms are numbered by their lines in that point's own structure, and angles are in degrees.", "free_energies": "A free energy adds to each method's energy the zero-point and thermal terms of a rigid rotor and harmonic oscillator, with Grimme's free-rotor entropy for soft modes, at 1 mol/L. Each state is the lowest arrangement that was found for it, with no symmetry number or entropy of conformers, so values are for one bond. Changes of conformer and of hydrogen bonds, the moves of protons away from an intermediate's centre or within the reactants' and products' complexes, and a metal's uptake of water are all taken to be fast.", "barriers_and_rates": "The barrier is the largest rise in free energy along the path, from the separate reactants, their complex, or any intermediate that is reached before that rise's top. B3LYP-D4, with estimated thermal terms, judges which minima off the path are so reached. But where such a minimum seemed deep enough to raise the barrier, and its way in lay within about 30 kJ/mol of that top, ωB97M-V at 25 °C settles it for all methods. Every method's barrier is along the path that is lowest by ωB97M-V, which needn't be its own lowest. Rates are Eyring's, with no tunnelling or recrossing. The continuum is that of pure water at 25 °C at every temperature, which is a rough stand-in for a hot or concentrated bath, and its own entropy is counted in the energy. Bringing molecules together costs a gas's entropy here, so a barrier from the separate reactants probably grows too fast with temperature, by roughly 15 kJ/mol in 100 K, and these rates give no reliable activation energy."}, "known_errors": "These calculations missed their check against measurements, in every method. On 31 measured rates of molecules in water, ωB97M-V's barriers are 13 kJ/mol (17%) off on average, which is over a hundredfold in rate. It orders 49 of 53 clearly different pairs of molecules' rates rightly, but its differences are about as far off as the measured ones are large. Against 19 etch rates of Si, Ge and their compounds, each taken as one site's barrier, it's 27 kJ/mol (30%) off, and orders only 16 of 21 clear pairs rightly, so it doesn't predict selectivities. Its 22 activation energies are 30 kJ/mol (51%) too low on average. No molecule tested an oxidation, fluoride's attack on Si, or any bond of Si or Ge but Si–O, and nothing tested HfO₂, ZrO₂, a low-k film or any III–V compound but AlN. For Si–N bonds, ωB97M-V's barriers are 38 kJ/mol (40%) too low on average against six etch rates of silicon nitride, and they wrongly make it faster than silica in dilute HF. Water's own path also runs in such a bath, so a barrier above water's doesn't mean that this etchant slows the step. In our own tests, three new searches in place of the one, with an earlier and less thorough way of following them up, moved 102 barriers by 4 kJ/mol (6%) on average, 13 of them by over 10, and by at most 26. Converging and vibrating the structures again in a triple-zeta basis on every atom moved 21 smaller cases' barriers by 1.2 kJ/mol (1.4%) on average, and by at most 4. The forces leave out the grid's response. Adding it, on a finer grid, moved 34 structures' free energies by 0.3 kJ/mol on average (0.4% of a typical barrier), and by at most 3.", "separate_reactants": {"about": "The zero of every level is the cluster alone at 1 mol/L, and the etchant together with its waters at 1 mol/L, each in the continuum. That leaves out the coming together of C₄H₁₂N⁺ and OH⁻ from a dilute bath, whose free energy is +6 kJ/mol by ωB97M-V at 1 mol/L, from three waters round each.", "cluster": {"centre": "Si2", "centre's_charge": 1.8, "centre's_neighbours": [{"atoms": "Si2–N4", "group": "NH(Si), which leaves", "length_ang": 1.722, "bond_order": 0.75, "charge": -1.2, "hydrogen_bonds_accepted": 0}, {"atoms": "Si2–N1", "group": "NH₂", "length_ang": 1.71, "bond_order": 0.82, "charge": -1.06, "hydrogen_bonds_accepted": 0, "angle_from_the_leaving_atom": 120}, {"atoms": "Si2–N3", "group": "NH₂", "length_ang": 1.702, "bond_order": 0.84, "charge": -1.05, "hydrogen_bonds_accepted": 0, "angle_from_the_leaving_atom": 108}, {"atoms": "Si2–O6", "group": "O(Si)", "length_ang": 1.654, "bond_order": 0.67, "charge": -1.02, "hydrogen_bonds_accepted": 0, "angle_from_the_leaving_atom": 101}], "highest_filled_eV": -9.398, "lowest_empty_eV": 0.854}, "etchant_with_its_waters": {"molecules": "C₄H₁₂N⁺ + OH⁻ + 3 H₂O", "highest_filled_eV": -9.823}}, "mechanism": "associative: the centre takes a new group, and the bond breaks afterwards", "lowest_path_found": [{"point": "the reactants' complex", "molecules": "Si₃H₁₁N₃O + C₄H₁₂N⁺ + OH⁻ + 3 H₂O", "free_energy_at_25_C_kJ_per_mol": {"ωB97M-V": 27.1, "PBE0-D3(BJ)": 20.5, "r²SCAN-D4": 23.1, "LC-ωPBE-D3(BJ)": 25.8, "ωB97M-V in C-PCM": 35.7}, "energy_without_thermal_terms_by_ωB97M-V_kJ_per_mol": -47.4, "centre": "Si2", "centre's_charge": 1.79, "centre's_neighbours": [{"atoms": "Si2–N6", "group": "NH(Si), which leaves", "length_ang": 1.702, "bond_order": 0.81, "charge": -1.21, "hydrogen_bonds_accepted": 0}, {"atoms": "Si2–N1", "group": "NH₂", "length_ang": 1.727, "bond_order": 0.78, "charge": -1.02, "hydrogen_bonds_accepted": 1, "angle_from_the_leaving_atom": 112}, {"atoms": "Si2–N3", "group": "NH₂", "length_ang": 1.723, "bond_order": 0.79, "charge": -1.02, "hydrogen_bonds_accepted": 1, "angle_from_the_leaving_atom": 113}, {"atoms": "Si2–O4", "group": "O(Si)", "length_ang": 1.654, "bond_order": 0.69, "charge": -1.01, "hydrogen_bonds_accepted": 0, "angle_from_the_leaving_atom": 104}]}, {"point": "saddle 1", "what": "Between the two ends of its descents, Si2–O8 forms.", "unstable_mode_per_cm": "101i", "that_mode_mostly_changes": ["Si2–O8"], "free_energy_at_25_C_kJ_per_mol": {"ωB97M-V": 48.0, "PBE0-D3(BJ)": 49.8, "r²SCAN-D4": 47.8, "LC-ωPBE-D3(BJ)": 50.6, "ωB97M-V in C-PCM": 50.1}, "energy_without_thermal_terms_by_ωB97M-V_kJ_per_mol": -19.3, "centre": "Si2", "centre's_charge": 1.77, "centre's_neighbours": [{"atoms": "Si2–N6", "group": "NH(Si), which leaves", "length_ang": 1.723, "bond_order": 0.75, "charge": -1.19, "hydrogen_bonds_accepted": 0}, {"atoms": "Si2–N1", "group": "NH₂", "length_ang": 1.74, "bond_order": 0.74, "charge": -1.0, "hydrogen_bonds_accepted": 1, "angle_from_the_leaving_atom": 114}, {"atoms": "Si2–N3", "group": "NH₂", "length_ang": 1.721, "bond_order": 0.8, "charge": -1.04, "hydrogen_bonds_accepted": 0, "angle_from_the_leaving_atom": 119}, {"atoms": "Si2–O4", "group": "O(Si)", "length_ang": 1.666, "bond_order": 0.66, "charge": -1.01, "hydrogen_bonds_accepted": 0, "angle_from_the_leaving_atom": 100}, {"atoms": "Si2–O8", "group": "OH", "length_ang": 2.737, "bond_order": 0.11, "charge": -0.96, "hydrogen_bonds_accepted": 2, "angle_from_the_leaving_atom": 75}]}, {"point": "intermediate 1", "what": "an adduct", "molecules": "Si₃H₁₂N₃O₂⁻ + C₄H₁₂N⁺ + 3 H₂O", "free_energy_at_25_C_kJ_per_mol": {"ωB97M-V": 7.6, "PBE0-D3(BJ)": 10.1, "r²SCAN-D4": 8.5, "LC-ωPBE-D3(BJ)": 9.4, "ωB97M-V in C-PCM": 5.5}, "energy_without_thermal_terms_by_ωB97M-V_kJ_per_mol": -76.4, "centre": "Si2", "centre's_charge": 1.73, "centre's_neighbours": [{"atoms": "Si2–N6", "group": "NH(Si), which leaves", "length_ang": 1.751, "bond_order": 0.72, "charge": -1.17, "hydrogen_bonds_accepted": 0}, {"atoms": "Si2–N1", "group": "NH₂", "length_ang": 1.776, "bond_order": 0.7, "charge": -0.99, "hydrogen_bonds_accepted": 1, "angle_from_the_leaving_atom": 119}, {"atoms": "Si2–N3", "group": "NH₂", "length_ang": 1.774, "bond_order": 0.71, "charge": -0.99, "hydrogen_bonds_accepted": 1, "angle_from_the_leaving_atom": 120}, {"atoms": "Si2–O4", "group": "O(Si)", "length_ang": 1.803, "bond_order": 0.48, "charge": -1.02, "hydrogen_bonds_accepted": 0, "angle_from_the_leaving_atom": 86}, {"atoms": "Si2–O8", "group": "OH", "length_ang": 1.801, "bond_order": 0.52, "charge": -0.91, "hydrogen_bonds_accepted": 1, "angle_from_the_leaving_atom": 89}], "imaginary_modes_counted_as_real_per_cm": ["22i"]}, {"point": "saddle 2", "what": "Between the two ends of its descents, H24 moves from O14 to N6.", "unstable_mode_per_cm": "1058i", "that_mode_mostly_changes": ["O14–H24", "N6–H24"], "free_energy_at_25_C_kJ_per_mol": {"ωB97M-V": 48.0, "PBE0-D3(BJ)": 47.1, "r²SCAN-D4": 39.3, "LC-ωPBE-D3(BJ)": 49.9, "ωB97M-V in C-PCM": 47.6}, "energy_without_thermal_terms_by_ωB97M-V_kJ_per_mol": -31.9, "centre": "Si2", "centre's_charge": 1.73, "centre's_neighbours": [{"atoms": "Si2–N6", "group": "NH₂(Si), which leaves", "length_ang": 1.964, "bond_order": 0.47, "charge": -1.04, "hydrogen_bonds_accepted": 0}, {"atoms": "Si2–N1", "group": "NH₂", "length_ang": 1.735, "bond_order": 0.79, "charge": -1.03, "hydrogen_bonds_accepted": 0, "angle_from_the_leaving_atom": 91}, {"atoms": "Si2–N3", "group": "NH₂", "length_ang": 1.761, "bond_order": 0.72, "charge": -1.0, "hydrogen_bonds_accepted": 1, "angle_from_the_leaving_atom": 90}, {"atoms": "Si2–O4", "group": "O(Si)", "length_ang": 1.781, "bond_order": 0.53, "charge": -1.03, "hydrogen_bonds_accepted": 0, "angle_from_the_leaving_atom": 175}, {"atoms": "Si2–O16", "group": "OH", "length_ang": 1.709, "bond_order": 0.64, "charge": -0.88, "hydrogen_bonds_accepted": 1, "angle_from_the_leaving_atom": 86}], "other_changing_bonds": [{"atoms": "N6–H24", "length_ang": 1.259, "bond_order": 0.47}, {"atoms": "O14–H24", "length_ang": 1.275, "bond_order": 0.38}]}, {"point": "intermediate 2", "what": "an adduct", "molecules": "Si₃H₁₃N₃O₂ + C₄H₁₂N⁺ + OH⁻ + 2 H₂O", "free_energy_at_25_C_kJ_per_mol": {"ωB97M-V": 44.6, "PBE0-D3(BJ)": 47.3, "r²SCAN-D4": 42.6, "LC-ωPBE-D3(BJ)": 47.4, "ωB97M-V in C-PCM": 49.2}, "energy_without_thermal_terms_by_ωB97M-V_kJ_per_mol": -44.0, "centre": "Si2", "centre's_charge": 1.74, "centre's_neighbours": [{"atoms": "Si2–N6", "group": "NH₂(Si), which leaves", "length_ang": 2.065, "bond_order": 0.38, "charge": -0.95, "hydrogen_bonds_accepted": 0}, {"atoms": "Si2–N1", "group": "NH₂", "length_ang": 1.733, "bond_order": 0.79, "charge": -1.03, "hydrogen_bonds_accepted": 0, "angle_from_the_leaving_atom": 87}, {"atoms": "Si2–N3", "group": "NH₂", "length_ang": 1.751, "bond_order": 0.74, "charge": -1.01, "hydrogen_bonds_accepted": 1, "angle_from_the_leaving_atom": 87}, {"atoms": "Si2–O4", "group": "O(Si)", "length_ang": 1.744, "bond_order": 0.57, "charge": -1.03, "hydrogen_bonds_accepted": 0, "angle_from_the_leaving_atom": 175}, {"atoms": "Si2–O16", "group": "OH", "length_ang": 1.694, "bond_order": 0.66, "charge": -0.88, "hydrogen_bonds_accepted": 1, "angle_from_the_leaving_atom": 84}]}, {"point": "saddle 3", "what": "Between the two ends of its descents, Si2–N6 breaks.", "unstable_mode_per_cm": "110i", "that_mode_mostly_changes": ["Si2–N6"], "free_energy_at_25_C_kJ_per_mol": {"ωB97M-V": 49.3, "PBE0-D3(BJ)": 55.7, "r²SCAN-D4": 50.0, "LC-ωPBE-D3(BJ)": 56.6, "ωB97M-V in C-PCM": 56.6}, "energy_without_thermal_terms_by_ωB97M-V_kJ_per_mol": -33.0, "centre": "Si2", "centre's_charge": 1.79, "centre's_neighbours": [{"atoms": "Si2–N6", "group": "NH₂(Si), which leaves", "length_ang": 2.542, "bond_order": 0.17, "charge": -0.99, "hydrogen_bonds_accepted": 0}, {"atoms": "Si2–N1", "group": "NH₂", "length_ang": 1.715, "bond_order": 0.81, "charge": -1.04, "hydrogen_bonds_accepted": 0, "angle_from_the_leaving_atom": 81}, {"atoms": "Si2–N3", "group": "NH₂", "length_ang": 1.734, "bond_order": 0.76, "charge": -1.01, "hydrogen_bonds_accepted": 1, "angle_from_the_leaving_atom": 80}, {"atoms": "Si2–O4", "group": "O(Si)", "length_ang": 1.681, "bond_order": 0.65, "charge": -1.02, "hydrogen_bonds_accepted": 0, "angle_from_the_leaving_atom": 177}, {"atoms": "Si2–O16", "group": "OH", "length_ang": 1.672, "bond_order": 0.69, "charge": -0.87, "hydrogen_bonds_accepted": 1, "angle_from_the_leaving_atom": 79}]}, {"point": "the products' complex", "molecules": "Si₂H₇N₂O₂⁻ + C₄H₁₂N⁺ + SiH₅N + 3 H₂O", "free_energy_at_25_C_kJ_per_mol": {"ωB97M-V": -23.8, "PBE0-D3(BJ)": -23.4, "r²SCAN-D4": -26.1, "LC-ωPBE-D3(BJ)": -20.4, "ωB97M-V in C-PCM": -21.4}, "energy_without_thermal_terms_by_ωB97M-V_kJ_per_mol": -101.9, "centre": "Si2", "centre's_charge": 1.77, "centre's_neighbours": [{"atoms": "Si2–N6", "group": "NH₂(Si), which leaves", "length_ang": 4.095, "bond_order": 0, "charge": -1.01, "hydrogen_bonds_accepted": 1}, {"atoms": "Si2–N1", "group": "NH₂", "length_ang": 1.729, "bond_order": 0.78, "charge": -1.06, "hydrogen_bonds_accepted": 0}, {"atoms": "Si2–N3", "group": "NH₂", "length_ang": 1.744, "bond_order": 0.73, "charge": -1.02, "hydrogen_bonds_accepted": 1}, {"atoms": "Si2–O4", "group": "O(Si)", "length_ang": 1.678, "bond_order": 0.64, "charge": -1.01, "hydrogen_bonds_accepted": 0}, {"atoms": "Si2–O8", "group": "O", "length_ang": 1.589, "bond_order": 0.96, "charge": -1.07, "hydrogen_bonds_accepted": 2}]}], "another_path": {"mechanism": "associative: the centre takes a new group, and the bond breaks afterwards", "points": ["the reactants' complex", "saddle 1", "intermediate 1", {"point": "saddle 4", "what": "Between the two ends of its descents, Si2–N6 breaks, H17 moves from O15 to N6 and H45 moves from O16 to O15.", "unstable_mode_per_cm": "976i", "that_mode_mostly_changes": ["O15–H17", "N6–H17"], "free_energy_at_25_C_kJ_per_mol": {"ωB97M-V": 51.3, "PBE0-D3(BJ)": 48.1, "r²SCAN-D4": 40.9, "LC-ωPBE-D3(BJ)": 52.8, "ωB97M-V in C-PCM": 54.8}, "energy_without_thermal_terms_by_ωB97M-V_kJ_per_mol": -28.2, "centre": "Si2", "centre's_charge": 1.73, "centre's_neighbours": [{"atoms": "Si2–N6", "group": "NH₂(Si), which leaves", "length_ang": 2.01, "bond_order": 0.43, "charge": -1.04, "hydrogen_bonds_accepted": 0}, {"atoms": "Si2–N1", "group": "NH₂", "length_ang": 1.76, "bond_order": 0.73, "charge": -1.0, "hydrogen_bonds_accepted": 1, "angle_from_the_leaving_atom": 89}, {"atoms": "Si2–N3", "group": "NH₂", "length_ang": 1.737, "bond_order": 0.78, "charge": -1.03, "hydrogen_bonds_accepted": 0, "angle_from_the_leaving_atom": 89}, {"atoms": "Si2–O4", "group": "O(Si)", "length_ang": 1.764, "bond_order": 0.54, "charge": -1.04, "hydrogen_bonds_accepted": 0, "angle_from_the_leaving_atom": 178}, {"atoms": "Si2–O16", "group": "OH", "length_ang": 1.703, "bond_order": 0.65, "charge": -0.89, "hydrogen_bonds_accepted": 1, "angle_from_the_leaving_atom": 88}], "other_changing_bonds": [{"atoms": "N6–H17", "length_ang": 1.238, "bond_order": 0.49}, {"atoms": "O15–H17", "length_ang": 1.283, "bond_order": 0.37}, {"atoms": "O15–H45", "length_ang": 1.762, "bond_order": 0.11}]}, "the products' complex"]}, "other_minima": [{"point": "intermediate 3", "what": "an adduct", "molecules": "Si₃H₁₃N₃O₂ + C₄H₁₂N⁺ + OH⁻ + 2 H₂O", "free_energy_at_25_C_kJ_per_mol": {"ωB97M-V": -7.6, "PBE0-D3(BJ)": -4.5, "r²SCAN-D4": -11.5, "LC-ωPBE-D3(BJ)": -5.7, "ωB97M-V in C-PCM": -7.7}, "energy_without_thermal_terms_by_ωB97M-V_kJ_per_mol": -92.0, "centre": "Si2", "centre's_charge": 1.75, "centre's_neighbours": [{"atoms": "Si2–N6", "group": "NH(Si), which leaves", "length_ang": 1.743, "bond_order": 0.74, "charge": -1.18, "hydrogen_bonds_accepted": 0}, {"atoms": "Si2–N1", "group": "NH₂", "length_ang": 1.753, "bond_order": 0.74, "charge": -1.01, "hydrogen_bonds_accepted": 1, "angle_from_the_leaving_atom": 123}, {"atoms": "Si2–N3", "group": "NH₃", "length_ang": 2.099, "bond_order": 0.36, "charge": -0.76, "hydrogen_bonds_accepted": 0, "angle_from_the_leaving_atom": 87}, {"atoms": "Si2–O4", "group": "O(Si)", "length_ang": 1.745, "bond_order": 0.55, "charge": -1.03, "hydrogen_bonds_accepted": 0, "angle_from_the_leaving_atom": 91}, {"atoms": "Si2–O15", "group": "OH", "length_ang": 1.66, "bond_order": 0.73, "charge": -0.95, "hydrogen_bonds_accepted": 0, "angle_from_the_leaving_atom": 119}]}], "ways_into_side_wells": [{"from": "intermediate 1", "to": "intermediate 3", "point": "saddle 5", "what": "Between the two ends of its descents, H19 moves from O8 to N3.", "unstable_mode_per_cm": "1017i", "that_mode_mostly_changes": ["N3–H19", "O8–H19"], "free_energy_at_25_C_kJ_per_mol": {"ωB97M-V": 21.0, "PBE0-D3(BJ)": 19.0, "r²SCAN-D4": 10.7, "LC-ωPBE-D3(BJ)": 21.8, "ωB97M-V in C-PCM": 17.0}, "energy_without_thermal_terms_by_ωB97M-V_kJ_per_mol": -60.5, "centre": "Si2", "centre's_charge": 1.73, "centre's_neighbours": [{"atoms": "Si2–N6", "group": "NH(Si), which leaves", "length_ang": 1.754, "bond_order": 0.73, "charge": -1.17, "hydrogen_bonds_accepted": 0}, {"atoms": "Si2–N1", "group": "NH₂", "length_ang": 1.77, "bond_order": 0.71, "charge": -0.99, "hydrogen_bonds_accepted": 1, "angle_from_the_leaving_atom": 123}, {"atoms": "Si2–N3", "group": "NH₂", "length_ang": 1.91, "bond_order": 0.53, "charge": -0.89, "hydrogen_bonds_accepted": 1, "angle_from_the_leaving_atom": 93}, {"atoms": "Si2–O4", "group": "O(Si)", "length_ang": 1.794, "bond_order": 0.49, "charge": -1.03, "hydrogen_bonds_accepted": 0, "angle_from_the_leaving_atom": 88}, {"atoms": "Si2–O15", "group": "OH", "length_ang": 1.693, "bond_order": 0.68, "charge": -0.91, "hydrogen_bonds_accepted": 0, "angle_from_the_leaving_atom": 120}], "other_changing_bonds": [{"atoms": "N3–H19", "length_ang": 1.323, "bond_order": 0.42}, {"atoms": "O8–H19", "length_ang": 1.2, "bond_order": 0.45}]}], "net_reaction": {"about": "That bond's reaction with the neutral reagent, between separate molecules in the continuum with no explicit water, each at 1 mol/L but for water, which is pure. Against eight measured equilibria, ωB97M-V's net reactions are 28 kJ/mol (109%) too favourable for the four in which HF replaces a borate's OH, and 6 (47%) off on average for the rest.", "smiles": "N[Si](N)(N[SiH3])O[SiH3] + O >> N[SiH3] + N[Si](N)(O)O[SiH3]", "free_energy_at_25_C_kJ_per_mol": {"ωB97M-V": -36.8, "PBE0-D3(BJ)": -33.4, "r²SCAN-D4": -39.3, "LC-ωPBE-D3(BJ)": -31.8, "CCSD(T)": -35.8, "ωB97M-V in C-PCM": -39.9}, "energy_without_thermal_terms_by_ωB97M-V_kJ_per_mol": -23.6}, "other_saddles_or_held_points": {"about": "These are the structures' own B3LYP-D4 energies, with no thermal terms, above the reactants' complex. None is on the paths above.", "list": [{"between": ["an adduct", "a side reaction's product"], "is_a_saddle": true, "energy_kJ_per_mol": 26.1, "changing_bonds_ang": ["Si–N 2.08", "N–H 1.21", "O–H 1.33"]}, {"between": ["the products' complex", "an adduct"], "is_a_saddle": true, "energy_kJ_per_mol": 35.3, "changing_bonds_ang": ["Si–N 2.55"]}, {"between": ["the products' complex", "an adduct"], "is_a_saddle": true, "energy_kJ_per_mol": 51.3, "changing_bonds_ang": ["Si–N 2.08", "O–H 1.29", "O–H 1.14"]}]}, "starts_in_the_search": 8498, "series": ["Si–NHSiH₃, with NH₂ or OSiH₃ on the centre, in which what changes is the number of OSiH₃ groups on the centre", "Si(OSiH₃)(NH₂)₂–NHSiH₃ with each etchant"], "structures_ang": {"the separate cluster": ["N -0.035 -0.396 -2.389", "Si -0.227 -0.539 -0.695", "N -1.629 -1.474 -0.460", "N 1.040 -1.217 0.255", "Si 2.023 -0.392 1.412", "O -0.251 1.017 -0.133", "Si -1.161 2.187 0.565", "H -0.049 -1.234 -2.967", "H 0.623 0.284 -2.763", "H -2.465 -1.341 -1.025", "H -1.845 -1.887 0.443", "H 1.264 -2.199 0.098", "H 1.221 0.198 2.516", "H 2.969 -1.380 1.990", "H 2.813 0.718 0.814", "H -0.248 3.176 1.188", "H -2.047 1.609 1.606", "H -1.997 2.869 -0.455"], "the reactants' complex": ["N 0.433 1.213 3.648", "Si -0.271 0.936 2.096", "N 0.590 1.973 1.023", "O -1.896 1.243 2.104", "Si -3.155 2.112 1.518", "N -0.175 -0.701 1.640", "Si -1.487 -1.809 1.499", "O 2.365 -1.845 0.933", "C 0.887 -0.099 -1.918", "N -0.390 -0.124 -2.705", "C -0.135 0.376 -4.095", "C -1.404 0.754 -2.037", "C -0.910 -1.528 -2.768", "O 3.154 0.621 0.661", "O 1.522 -3.594 -0.778", "O 3.307 0.990 3.440", "H 0.365 2.162 4.022", "H 0.155 0.560 4.382", "H 0.217 2.098 0.083", "H 0.887 2.879 1.387", "H -3.616 3.082 2.542", "H -4.266 1.187 1.188", "H -2.752 2.851 0.295", "H 0.767 -1.105 1.444", "H -2.245 -1.977 2.769", "H -2.477 -1.405 0.465", "H -0.931 -3.130 1.110", "H 2.814 -2.265 1.680", "H 1.263 0.930 -1.902", "H 0.672 -0.439 -0.901", "H 1.609 -0.765 -2.403", "H -1.076 0.339 -4.657", "H 0.617 -0.270 -4.564", "H 0.233 1.407 -4.032", "H -0.998 1.770 -1.972", "H -1.597 0.357 -1.035", "H -2.323 0.744 -2.634", "H -1.078 -1.883 -1.746", "H -0.162 -2.154 -3.268", "H -1.850 -1.527 -3.332", "H 2.302 1.114 0.696", "H 2.873 -0.356 0.747", "H 0.586 -3.719 -0.568", "H 1.854 -2.915 -0.086", "H 2.329 1.050 3.565", "H 3.393 0.865 2.466"], "saddle 1": ["N 0.318 2.960 -1.878", "Si -0.135 1.745 -0.718", "N -1.724 1.124 -0.940", "O -0.225 2.623 0.695", "Si -1.163 3.172 1.912", "N 1.131 0.648 -0.315", "Si 2.256 0.779 0.981", "O 0.273 0.282 -2.995", "C -1.217 -1.048 2.165", "N -1.154 -2.415 1.553", "C -1.802 -2.389 0.201", "C -1.874 -3.391 2.434", "C 0.279 -2.832 1.410", "O 3.053 3.355 -1.902", "O 0.576 -2.228 -2.526", "O 2.762 0.929 -3.511", "H 0.241 2.647 -2.845", "H -0.190 3.840 -1.774", "H -1.841 0.500 -1.736", "H -2.178 0.716 -0.124", "H -1.886 4.403 1.502", "H -0.296 3.488 3.073", "H -2.161 2.149 2.317", "H 1.343 -0.045 -1.030", "H 3.222 -0.343 0.860", "H 3.027 2.055 0.965", "H 1.608 0.694 2.316", "H -0.326 0.450 -3.735", "H -0.761 -1.090 3.160", "H -0.663 -0.358 1.521", "H -2.268 -0.745 2.236", "H -1.266 -1.669 -0.426", "H -2.848 -2.085 0.323", "H -1.742 -3.394 -0.233", "H -1.824 -4.383 1.968", "H -2.916 -3.067 2.533", "H -1.382 -3.403 3.414", "H 0.743 -2.830 2.403", "H 0.783 -2.118 0.750", "H 0.307 -3.838 0.975", "H 2.057 3.263 -1.816", "H 3.395 3.171 -1.013", "H 1.292 -2.516 -3.109", "H 0.439 -1.231 -2.748", "H 1.789 0.706 -3.325", "H 2.947 1.719 -2.967"], "intermediate 1": ["N -1.335 1.698 -2.679", "Si -1.003 0.483 -1.427", "N -2.324 -0.280 -0.523", "O -1.073 -0.826 -2.665", "Si -1.978 -1.707 -3.662", "N 0.651 -0.020 -1.146", "Si 1.424 -1.315 -1.955", "O -0.791 1.758 -0.173", "C 1.438 -1.318 2.273", "N 0.901 -0.209 3.127", "C 1.558 1.082 2.742", "C 1.187 -0.503 4.568", "C -0.581 -0.096 2.923", "O 1.261 3.432 -0.794", "O -1.365 -2.720 0.417", "O 1.125 2.608 -3.540", "H -1.839 1.385 -3.506", "H -1.733 2.583 -2.365", "H -3.064 -0.721 -1.068", "H -2.752 0.267 0.221", "H -1.177 -2.823 -4.233", "H -3.161 -2.305 -2.976", "H -2.505 -0.901 -4.804", "H 1.202 0.505 -0.474", "H 0.832 -2.662 -1.710", "H 1.599 -1.169 -3.425", "H 2.809 -1.388 -1.392", "H -0.634 -2.931 -0.183", "H 1.202 -1.093 1.228", "H 0.959 -2.255 2.578", "H 2.523 -1.376 2.421", "H 1.157 1.880 3.378", "H 2.639 0.980 2.892", "H 1.334 1.288 1.690", "H 0.789 0.317 5.177", "H 0.700 -1.448 4.835", "H 2.273 -0.583 4.698", "H -1.044 -1.048 3.205", "H -0.956 0.716 3.557", "H -0.770 0.126 1.867", "H 0.506 2.845 -0.523", "H 1.359 3.232 -1.748", "H -1.678 -1.817 0.114", "H -1.592 2.271 0.000", "H 1.693 1.835 -3.674", "H 0.232 2.225 -3.265"], "saddle 2": ["N 1.483 1.900 2.690", "Si 0.459 1.037 1.587", "N -0.727 1.894 0.607", "O 1.677 1.101 0.291", "Si 2.599 2.193 -0.469", "N -0.897 0.792 2.987", "Si -0.542 -0.256 4.358", "O -1.743 -2.361 1.345", "C 0.325 -1.643 -4.246", "N 0.472 -1.153 -2.837", "C 0.110 0.300 -2.772", "C 1.890 -1.337 -2.388", "C -0.437 -1.933 -1.936", "O -3.075 -0.130 2.076", "O -2.850 0.434 -0.561", "O 0.490 -0.670 1.502", "H 2.454 2.106 2.479", "H 1.279 2.041 3.673", "H -0.348 2.506 -0.113", "H -1.454 2.402 1.108", "H 3.622 2.794 0.434", "H 3.316 1.549 -1.600", "H 1.789 3.317 -1.025", "H -1.985 0.357 2.524", "H -1.364 0.185 5.516", "H 0.882 -0.207 4.769", "H -0.898 -1.654 4.039", "H -2.376 -1.657 1.641", "H 0.998 -1.063 -4.888", "H -0.717 -1.501 -4.557", "H 0.591 -2.706 -4.275", "H -0.927 0.416 -3.109", "H 0.791 0.857 -3.427", "H 0.214 0.636 -1.735", "H 1.976 -0.974 -1.358", "H 2.543 -0.758 -3.051", "H 2.136 -2.404 -2.443", "H -1.469 -1.792 -2.276", "H -0.156 -2.991 -1.990", "H -0.320 -1.556 -0.916", "H -3.749 -0.048 2.766", "H -1.150 1.722 3.339", "H -3.151 0.177 0.345", "H -2.014 0.913 -0.327", "H 1.148 -0.965 0.856", "H -0.895 -1.866 1.365"], "intermediate 2": ["N 0.201 0.060 3.592", "Si -0.218 0.055 1.911", "N -1.506 1.028 1.233", "O 1.056 1.148 1.439", "Si 1.582 2.663 1.674", "N -1.658 -1.352 2.373", "Si -1.156 -2.817 3.263", "O -0.690 -3.425 -0.309", "C 0.381 1.851 -2.024", "N 1.336 0.900 -2.679", "C 1.618 1.356 -4.078", "C 0.732 -0.472 -2.715", "C 2.616 0.863 -1.899", "O -3.013 -2.296 0.093", "O -2.602 -0.052 -1.210", "O 0.408 -1.170 0.922", "H 0.892 0.721 3.935", "H -0.450 -0.188 4.331", "H -1.292 2.009 1.064", "H -2.438 0.962 1.638", "H 1.923 2.913 3.103", "H 2.800 2.898 0.858", "H 0.555 3.668 1.276", "H -2.161 -1.655 1.492", "H -2.114 -3.907 2.962", "H -1.213 -2.507 4.709", "H 0.205 -3.229 2.877", "H -1.640 -3.102 -0.199", "H -0.549 1.866 -2.605", "H 0.839 2.847 -2.007", "H 0.189 1.502 -1.005", "H 2.058 2.360 -4.036", "H 0.672 1.377 -4.633", "H 2.318 0.651 -4.541", "H 1.450 -1.155 -3.185", "H -0.195 -0.428 -3.298", "H 0.516 -0.787 -1.689", "H 2.391 0.544 -0.876", "H 3.299 0.155 -2.384", "H 3.048 1.871 -1.893", "H -3.854 -2.745 0.255", "H -2.381 -0.875 2.924", "H -2.855 -0.929 -0.781", "H -2.137 0.401 -0.467", "H 1.226 -0.886 0.491", "H -0.187 -2.690 0.099"], "saddle 3": ["N 0.235 0.092 3.593", "Si -0.045 0.211 1.905", "N -1.451 1.003 1.270", "O 1.158 1.298 1.461", "Si 1.727 2.820 1.612", "N -1.817 -1.520 2.476", "Si -1.246 -2.948 3.314", "O -0.734 -3.310 -0.289", "C 0.358 1.860 -2.048", "N 1.329 0.905 -2.676", "C 1.615 1.338 -4.082", "C 0.739 -0.474 -2.689", "C 2.603 0.897 -1.886", "O -3.153 -2.354 -0.044", "O -2.559 -0.064 -1.181", "O 0.461 -1.093 0.990", "H 0.862 0.771 4.019", "H -0.476 -0.205 4.253", "H -1.338 2.004 1.108", "H -2.342 0.848 1.734", "H 2.035 3.130 3.033", "H 2.966 2.951 0.810", "H 0.728 3.806 1.122", "H -2.284 -1.752 1.580", "H -2.161 -4.108 3.137", "H -1.176 -2.623 4.760", "H 0.095 -3.346 2.836", "H -1.704 -3.020 -0.236", "H -0.562 1.864 -2.643", "H 0.812 2.858 -2.035", "H 0.149 1.522 -1.028", "H 2.042 2.347 -4.056", "H 0.674 1.335 -4.645", "H 2.328 0.632 -4.525", "H 1.467 -1.157 -3.141", "H -0.184 -0.451 -3.278", "H 0.521 -0.770 -1.658", "H 2.374 0.592 -0.860", "H 3.297 0.188 -2.354", "H 3.024 1.909 -1.896", "H -3.939 -2.871 -0.266", "H -2.508 -1.012 3.034", "H -2.854 -0.955 -0.805", "H -2.097 0.350 -0.415", "H 1.297 -0.922 0.532", "H -0.266 -2.575 0.156"], "the products' complex": ["N -2.820 -2.063 -1.157", "Si -1.288 -1.363 -0.770", "N -0.131 -2.510 -1.393", "O -1.280 -1.366 0.907", "Si -0.898 -2.347 2.162", "N -2.233 1.296 2.197", "Si -3.716 0.396 2.222", "O -0.939 0.095 -1.298", "C 3.824 1.445 0.918", "N 2.498 1.149 0.287", "C 1.943 2.400 -0.324", "C 1.548 0.641 1.330", "C 2.670 0.109 -0.780", "O 0.191 0.701 -3.543", "O -0.052 -2.028 -4.204", "O -1.964 2.384 -0.469", "H -3.629 -1.735 -0.631", "H -3.071 -2.136 -2.142", "H 0.854 -2.294 -1.240", "H -0.287 -3.489 -1.152", "H -1.953 -3.371 2.381", "H -0.771 -1.515 3.382", "H 0.391 -3.043 1.915", "H -2.052 1.905 2.996", "H -3.670 -0.863 3.016", "H -4.746 1.283 2.819", "H -4.117 0.042 0.840", "H -0.232 0.463 -2.647", "H 4.503 1.820 0.142", "H 4.217 0.519 1.354", "H 3.678 2.203 1.696", "H 2.643 2.753 -1.091", "H 1.829 3.152 0.466", "H 0.970 2.167 -0.771", "H 0.592 0.417 0.847", "H 1.973 -0.267 1.774", "H 1.422 1.417 2.094", "H 3.057 -0.806 -0.315", "H 3.378 0.489 -1.525", "H 1.693 -0.076 -1.238", "H -1.394 0.756 1.984", "H 1.111 0.920 -3.335", "H 0.073 -1.055 -4.129", "H -0.114 -2.301 -3.252", "H -1.589 1.515 -0.803", "H -2.115 2.192 0.483"], "saddle 4": ["N -2.452 0.239 -1.314", "Si -2.312 0.354 0.436", "N -3.136 1.523 1.423", "O -3.601 -0.837 0.607", "Si -3.895 -1.986 1.714", "N -0.830 1.689 0.182", "Si -1.129 3.379 -0.157", "O -1.169 -2.109 -2.257", "C 2.879 1.298 -0.632", "N 3.061 -0.182 -0.784", "C 3.401 -0.784 0.546", "C 1.791 -0.796 -1.295", "C 4.172 -0.451 -1.754", "O -0.337 -3.052 0.283", "O 0.545 1.156 2.214", "O -1.181 -0.675 1.186", "H -0.140 1.543 1.200", "H -0.660 -2.184 0.651", "H -3.972 1.244 1.928", "H -2.654 2.270 1.914", "H -5.323 -2.397 1.611", "H -3.072 -3.211 1.513", "H -3.665 -1.520 3.111", "H -0.219 1.306 -0.546", "H -2.229 3.578 -1.134", "H -1.475 4.074 1.106", "H 0.100 4.002 -0.716", "H -1.581 -1.266 -1.928", "H 2.079 1.478 0.093", "H 2.612 1.718 -1.609", "H 3.822 1.729 -0.275", "H 2.581 -0.572 1.242", "H 4.333 -0.331 0.905", "H 3.525 -1.865 0.418", "H 1.954 -1.871 -1.429", "H 1.534 -0.325 -2.250", "H 1.000 -0.625 -0.558", "H 5.090 0.003 -1.365", "H 4.293 -1.537 -1.851", "H 3.905 -0.008 -2.720", "H -3.363 -0.064 -1.653", "H -0.849 -2.540 -1.436", "H -2.121 1.009 -1.891", "H -0.954 -3.709 0.637", "H -0.447 -0.178 1.632", "H 0.087 1.482 3.002"], "intermediate 3": ["N 2.020 -3.029 -0.250", "Si 1.287 -1.460 -0.518", "N 1.935 -1.017 1.428", "O 0.820 -1.815 -2.162", "Si -0.623 -2.011 -2.886", "N 2.189 -0.063 -1.039", "Si 2.403 0.394 -2.685", "O -0.860 -1.836 2.483", "C -0.799 2.160 -1.330", "N -1.478 2.421 -0.019", "C -2.666 1.516 0.114", "C -1.927 3.849 0.039", "C -0.517 2.148 1.099", "O 0.265 -4.171 1.770", "O -0.271 -1.265 0.021", "O -0.122 0.136 4.007", "H 2.160 -3.595 -1.084", "H 2.846 -3.102 0.342", "H 1.525 -1.657 2.112", "H 1.651 -0.078 1.717", "H -1.486 -0.803 -2.809", "H -0.379 -2.296 -4.326", "H -1.391 -3.157 -2.325", "H 2.679 0.515 -0.360", "H 3.102 -0.617 -3.522", "H 1.150 0.764 -3.396", "H 3.262 1.613 -2.676", "H -1.818 -1.952 2.559", "H 0.065 2.830 -1.414", "H -0.472 1.117 -1.347", "H -1.514 2.353 -2.138", "H -2.318 0.479 0.069", "H -3.149 1.717 1.078", "H -3.356 1.725 -0.712", "H -1.046 4.495 -0.057", "H -2.624 4.028 -0.789", "H -2.423 4.020 1.001", "H 0.349 2.810 0.983", "H -0.210 1.100 1.036", "H -1.025 2.343 2.051", "H -0.184 -3.328 2.076", "H 0.841 -3.870 1.027", "H 2.951 -1.066 1.539", "H -0.422 -0.651 3.429", "H -0.505 -1.446 0.993", "H 0.086 -0.252 4.869"], "saddle 5": ["N 3.126 -1.154 1.205", "Si 1.796 -0.308 0.398", "N 1.478 0.667 2.010", "O 2.117 -1.244 -1.099", "Si 1.287 -2.398 -1.876", "N 2.027 1.154 -0.544", "Si 2.481 1.192 -2.200", "O 0.892 -0.824 3.958", "C -3.067 -0.090 -0.722", "N -2.506 1.261 -1.054", "C -1.347 1.101 -1.992", "C -2.039 1.931 0.203", "C -3.567 2.097 -1.703", "O 2.011 -3.295 2.571", "O 0.262 -1.019 0.481", "O -1.463 -0.773 2.764", "H 3.835 -1.550 0.591", "H 3.585 -0.687 1.985", "H 1.209 -0.111 3.046", "H 0.689 1.311 1.917", "H -0.037 -1.952 -2.389", "H 2.084 -2.827 -3.061", "H 1.058 -3.613 -1.043", "H 1.942 2.054 -0.078", "H 3.802 0.583 -2.513", "H 1.492 0.613 -3.149", "H 2.598 2.637 -2.570", "H 1.248 -1.695 3.709", "H -3.908 0.042 -0.031", "H -3.405 -0.563 -1.652", "H -2.277 -0.688 -0.255", "H -0.951 2.096 -2.227", "H -0.584 0.497 -1.494", "H -1.702 0.603 -2.902", "H -1.631 2.914 -0.059", "H -2.894 2.037 0.880", "H -1.265 1.306 0.660", "H -4.404 2.203 -1.003", "H -3.896 1.591 -2.618", "H -3.140 3.078 -1.940", "H 1.230 -3.567 2.067", "H 2.408 -2.544 2.032", "H 2.276 1.256 2.258", "H -0.628 -0.855 3.323", "H -0.304 -0.840 1.257", "H -1.916 -1.624 2.856"]}, "run_times": ["search by a learned potential (OrbMol-v2) plus a model of solvation (46 atoms): 1,136 s on 32 vCPUs (AMD EPYC).", "convergence of saddles, with the descents to their ends, by B3LYP-D4 in C-PCM water, in PySCF, 9 runs (46 atoms): 1,562 to 6,305 s each on 16 vCPUs (AMD EPYC, Intel Xeon).", "relaxation of the lowest candidates by B3LYP-D4 in C-PCM water, in PySCF, 5 runs (46 atoms): 1,194 to 2,018 s each on 16 vCPUs (AMD EPYC).", "vibrations by B3LYP-D4 in C-PCM water, in PySCF, 20 runs (46 atoms): 1,141 to 2,437 s each on 32 vCPUs (AMD EPYC, Intel Xeon).", "def2-TZVPD single points in PySCF, in four functionals in SMD water, and in ωB97M-V also in C-PCM and a vacuum, 10 runs (46 atoms): 1,128 to 1,588 s each on 16 vCPUs (AMD EPYC, Intel Xeon).", "search by a learned potential (OrbMol-v2) plus a model of solvation, 4 runs (14 to 28 atoms): 141 to 2,044 s each on 16 vCPUs (AMD EPYC, Intel Xeon).", "relaxation of the lowest candidates by B3LYP-D4 in C-PCM water, in PySCF, 2 runs (18 to 28 atoms): 219 to 419 s each on 8 vCPUs (AMD EPYC).", "vibrations by B3LYP-D4 in C-PCM water, in PySCF, 3 runs (14 to 28 atoms): 98 to 659 s each on 16 vCPUs (AMD EPYC, Intel Xeon).", "search by a learned potential (OrbMol-v2) plus a model of solvation, 2 runs (3 to 7 atoms): 10 to 22 s each on 4 vCPUs (AMD EPYC).", "relaxation of the lowest candidates by B3LYP-D4 in C-PCM water, in PySCF, 3 runs (3 to 14 atoms): 17 to 174 s each on 4 vCPUs (AMD EPYC).", "vibrations by B3LYP-D4 in C-PCM water, in PySCF, 2 runs (3 to 7 atoms): 7 to 32 s each on 4 vCPUs (AMD EPYC).", "def2-TZVPD single points in PySCF, in four functionals in SMD water, and in ωB97M-V also in C-PCM and a vacuum, 5 runs (3 to 28 atoms): 18 to 758 s each on 4 vCPUs (AMD EPYC)."]}